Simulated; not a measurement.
{"material": "amorphous Ge₃₇Sb₅Se₅₈", "family": "infrared chalcogenide glasses", "design": {"base": "Se", "second": "Sb", "second_percent": 5, "third": "Ge", "third_percent": 37, "fourth": null, "fourth_percent": 0}, "nominal_atomic_percent": {"Ge": 37.0, "Sb": 5.0, "Se": 58.0}, "method": "One cell of this glass, which learned potentials quenched from the melt and DFT then relaxed. One cell's values scatter about the glass's. The melts were cooled under a load, which was chosen to bring six trial glasses near their measured densities. So fast a quench leaves more disorder than a real glass has, and the composition may really crystallise or unmix. VASP then calculated the cells in r²SCAN+rVV10 at one k-point, without spin. A cell counts as relaxed if no force is over 0.15 eV/Å. A learned potential proposes how the ions follow a strain or a field, and directions in which it slides are pinned. That can leave one cell's modulus a fifth too high. The moduli are Voigt's averages, an upper bound. Neighbours are counted within 0.4 Å of the sum of their covalent radii but not across four-membered rings, and their means are over the atoms. The mean bond length averages each kind of bond's median. The formation energy is from the elements' crystals and molecules, whose runs had their own cutoff and k-meshes, with no correction. The electrons' responses are plain r²SCAN's. The spectrum is of independent electrons on a finer mesh, with the empty bands raised by HSE06's shift. Tauc's line is fitted where α is 100,000 to 400,000 per cm. The index is at 1550 nm, from that spectrum alone. The index leaves out the defects' absorption, below the Tauc gap or under 0.25 eV in r²SCAN. A nearly gapless cell's index can be a fifth from the others'.", "check_against_measurements": {"summary": "Against measurements on chalcogenide films and glasses, this method's mean error, and its root-mean-square error in a change, were: density 3% low and 4% (32 cases, and 1 with no value); Young's modulus 14% low and 20% (32 cases); index 7% high and 11% (18 cases); dielectric constant κ 4% high and 24% (8 cases, and 2 with no value); Tauc gap 22% low and 29% (27 cases). Over amorphous materials of all sorts, they were 1% high and 2% for 50 bond lengths, and 1% high and 13% for 53 coordination numbers. Between like materials the Tauc gap did no better than predicting no change. There were too few cases to judge dielectric constant κ. No formation energy or thermal conductivity was compared.", "properties": {"density": {"bar": "met", "least_change_taken_as_resolved": "10%"}, "Young's modulus": {"bar": "missed, with an error in a change of 20%, against a bar of 13% and 44% for predicting no change", "least_change_taken_as_resolved": "22%"}, "refractive index": {"bar": "missed, with an error in a change of 11%, against a bar of 3.5% and 22% for predicting no change", "least_change_taken_as_resolved": "13%"}, "mean bond length": {"bar": "missed, with an error in a change of 2.7% among films, against a bar of 2% and 22% for predicting no change", "least_change_taken_as_resolved": "4%"}, "mean coordination number": {"bar": "missed, with an error in a change of 13% (15% among films), against a bar of 10% and 69% for predicting no change", "least_change_taken_as_resolved": "17%"}}, "failed": {"Tauc gap, between like materials": "an error in a change of 29%, against a bar of 9% and 24% for predicting no change"}}, "atoms_in_the_cell": {"Ge": 37, "Sb": 4, "Se": 58}, "density_g_per_cm3": 4.587, "youngs_modulus_gpa": 21.716, "mean_coordination": 2.788, "mean_bond_length_angstrom": 2.44, "formation_energy_ev_per_atom": -0.175, "bulk_modulus_gpa": 16.498, "shear_modulus_gpa": 8.479, "failures": [], "structure_from_the_learned_potential": {"cubic_cell_side_angstrom": 14.014, "positions_angstrom": {"Ge": [[10.747, 0.656, 2.043], [6.618, 7.552, 5.939], [4.057, 12.669, 2.529], [1.103, 3.785, 7.194], [10.077, 12.487, 8.76], [4.524, 2.103, 3.375], [7.119, 0.1, 5.222], [0.782, 12.94, 11.719], [12.759, 9.251, 8.877], [12.261, 11.601, 0.104], [13.357, 0.957, 5.628], [0.042, 0.052, 9.009], [12.922, 5.887, 0.881], [5.804, 9.611, 7.946], [13.686, 3.355, 12.896], [11.087, 3.275, 3.795], [8.878, 3.121, 13.498], [1.849, 10.102, 10.223], [12.15, 6.206, 7.08], [4.257, 3.707, 9.2], [8.289, 7.812, 11.793], [11.91, 12.007, 3.849], [2.979, 0.751, 6.276], [5.258, 7.387, 3.854], [3.938, 12.245, 12.511], [10.284, 0.328, 12.489], [5.078, 1.53, 13.335], [9.462, 0.269, 4.404], [4.648, 12.768, 6.446], [5.043, 8.993, 11.426], [10.905, 10.514, 11.917], [9.306, 6.123, 4.32], [2.958, 9.21, 2.893], [10.647, 6.776, 10.096], [1.913, 5.139, 0.917], [0.354, 11.057, 1.961], [11.812, 2.301, 7.156]], "Sb": [[5.551, 5.323, 2.152], [2.717, 2.098, 12.084], [9.309, 7.18, 0.945], [6.858, 1.774, 10.044]], "Se": [[3.095, 8.117, 10.441], [13.051, 10.02, 3.83], [12.738, 7.724, 10.69], [9.123, 4.387, 2.73], [2.963, 7.519, 4.545], [0.48, 5.876, 13.04], [9.689, 5.885, 12.106], [5.95, 13.498, 12.45], [11.444, 8.499, 7.055], [6.541, 3.156, 12.33], [8.754, 0.656, 0.286], [0.462, 6.1, 7.332], [5.246, 7.325, 7.872], [0.828, 13.337, 6.663], [10.494, 12.119, 1.866], [9.319, 12.473, 11.347], [3.255, 4.537, 11.184], [1.451, 9.061, 1.091], [5.312, 9.327, 2.475], [6.371, 10.473, 10.104], [10.087, 2.406, 11.42], [3.419, 4.38, 7.112], [10.393, 12.395, 5.611], [9.707, 2.292, 5.782], [11.678, 5.728, 4.743], [8.613, 9.363, 13.585], [6.796, 13.344, 7.493], [2.335, 11.336, 3.8], [5.939, 1.483, 1.598], [4.567, 10.164, 13.403], [11.528, 0.568, 8.904], [10.915, 4.917, 8.634], [0.435, 10.462, 12.067], [3.583, 4.25, 3.445], [13.267, 13.955, 3.399], [6.59, 4.074, 8.861], [3.867, 6.363, 0.45], [6.114, 6.94, 11.89], [5.948, 2.196, 5.255], [5.832, 12.258, 4.333], [4.272, 1.335, 9.555], [9.048, 8.494, 9.662], [3.866, 10.612, 7.062], [11.778, 7.931, 0.955], [0.591, 2.504, 9.116], [12.124, 11.397, 9.7], [8.131, 5.753, 6.287], [11.894, 3.793, 0.541], [2.782, 0.531, 3.655], [7.592, 9.696, 6.404], [12.513, 13.954, 13.338], [8.797, 8.213, 3.339], [0.656, 2.923, 5.023], [3.065, 12.188, 10.235], [0.898, 9.734, 8.067], [1.645, 2.774, 0.53], [0.445, 5.737, 2.674], [2.276, 13.266, 13.82]]}}, "structure_relaxed_by_dft": {"cubic_cell_side_angstrom": 14.107, "positions_angstrom": {"Ge": [[10.787, 0.697, 1.908], [6.728, 7.656, 5.979], [4.045, 12.791, 2.644], [1.069, 3.843, 7.286], [10.216, 12.509, 8.88], [4.618, 2.189, 3.38], [7.211, 0.224, 5.248], [0.849, 12.889, 11.918], [12.849, 9.342, 8.956], [12.291, 11.68, 14.096], [13.459, 0.957, 5.685], [0.106, 0.118, 9.155], [13.152, 5.885, 0.801], [5.86, 9.706, 8.032], [13.546, 3.463, 12.7], [11.342, 3.382, 3.794], [8.779, 3.164, 13.536], [1.849, 10.092, 10.348], [12.256, 6.299, 7.058], [4.176, 3.573, 9.392], [8.349, 7.807, 11.772], [11.965, 12.19, 3.847], [3.084, 0.872, 6.346], [5.334, 7.533, 3.926], [3.992, 12.131, 12.674], [10.293, 0.373, 12.418], [4.985, 1.393, 13.555], [9.517, 0.417, 4.341], [4.759, 12.949, 6.532], [5.095, 8.929, 11.503], [10.893, 10.585, 12.038], [9.386, 6.115, 4.298], [2.998, 9.396, 3.093], [10.763, 6.809, 10.094], [2.181, 4.927, 0.721], [0.451, 11.372, 2.071], [11.934, 2.254, 7.26]], "Sb": [[5.572, 5.632, 1.994], [2.558, 1.764, 12.303], [9.534, 7.161, 0.867], [6.835, 1.704, 10.149]], "Se": [[3.179, 8.138, 10.387], [13.114, 10.218, 3.84], [12.853, 7.745, 10.704], [9.25, 4.338, 2.755], [3.061, 7.659, 4.706], [0.442, 5.869, 12.984], [9.792, 5.906, 12.082], [5.948, 13.487, 12.625], [11.572, 8.599, 7.08], [6.387, 3.039, 12.448], [8.807, 0.698, 0.211], [0.47, 6.169, 7.364], [5.321, 7.413, 7.893], [0.877, 13.521, 6.806], [10.544, 12.272, 1.863], [9.332, 12.499, 11.376], [3.122, 4.264, 11.421], [1.516, 9.257, 1.298], [5.358, 9.57, 2.695], [6.439, 10.465, 10.238], [9.921, 2.492, 11.39], [3.394, 4.404, 7.317], [10.43, 12.637, 5.588], [9.904, 2.394, 5.789], [11.795, 5.859, 4.703], [8.631, 9.3, 13.647], [6.976, 13.475, 7.501], [2.389, 11.523, 4.048], [6.03, 1.402, 1.67], [4.517, 9.988, 13.52], [11.637, 0.539, 9.043], [11.036, 4.962, 8.602], [0.492, 10.371, 12.247], [3.675, 4.325, 3.277], [13.376, 0.017, 3.435], [6.506, 4.061, 9.072], [3.91, 6.885, 0.569], [6.2, 6.874, 11.86], [5.948, 2.276, 5.346], [5.924, 12.471, 4.395], [4.307, 1.195, 9.488], [9.117, 8.471, 9.621], [3.943, 10.813, 7.207], [11.965, 7.954, 1.002], [0.475, 2.621, 9.212], [12.295, 11.488, 9.853], [8.24, 5.848, 6.312], [11.856, 3.92, 0.431], [2.835, 0.637, 3.733], [7.637, 9.828, 6.468], [12.484, 14.033, 13.346], [8.843, 8.16, 3.248], [0.577, 3.004, 5.114], [3.067, 12.191, 10.395], [0.92, 9.778, 8.168], [1.026, 2.292, 0.193], [0.572, 5.662, 2.531], [2.365, 13.184, 14.012]]}}, "run_times": ["melt and quench on a learned NEP in LAMMPS, and an anneal on PET-MAD-S 1.6, 6 runs (99 to 101 atoms): 696 to 2,013 s each on 4 vCPUs (AMD EPYC, Intel Xeon).", "r²SCAN+rVV10 relaxation in VASP, 6 runs (99 to 101 atoms): 324 to 1,508 s each on 16 vCPUs (AMD EPYC, Intel Xeon).", "r²SCAN response to a field in VASP, 4 runs (99 to 101 atoms): 1,054 to 2,129 s each on 16 vCPUs (AMD EPYC, Intel Xeon).", "r²SCAN+rVV10 force constants in VASP, 4 runs (99 to 101 atoms): 508 to 758 s each on 16 vCPUs (AMD EPYC).", "r²SCAN+rVV10 elastic constants in VASP, 6 runs (99 to 101 atoms): 630 to 1,256 s each on 16 vCPUs (AMD EPYC, Intel Xeon).", "HSE06 levels in VASP, 4 runs (99 to 101 atoms): 144 to 219 s each on 16 vCPUs (AMD EPYC, Intel Xeon).", "r²SCAN optical spectrum in VASP, 4 runs (99 to 101 atoms): 339 to 449 s each on 16 vCPUs (AMD EPYC, Intel Xeon)."]}